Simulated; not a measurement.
{"material": "Pm-3m TmAu(111) on P6₃/mmc Zr(0001)", "family": "joints between two conductors", "design": {"substrate": "Zr", "film": "TmAu", "fit": 1}, "method": "One abrupt interface between two stoichiometric slabs in vacuum, at 0 K, with the film strained to the substrate. Each crystal was relaxed beforehand in r²SCAN+rVV10 in VASP. The learned potential PET-MAD ranked its faces and endings, and with D3 chose the arrangement, and but for a ferromagnet set the film's thinning and inner displacements and each slab's far face, which DFT holds as they are. r²SCAN+rVV10 in our DFT code (PAW, 480 eV, dipole correction) relaxed up to 6 Å on each side of the interface, and the same atoms of each slab alone, for up to three pairs of endings. The values are those of the pair with the highest work of separation less what its two cuts cost in the potential.", "check_against_measurements": {"summary": "The works were compared with published values for 30 pairs. The 6 pairs of solid elements, whose values rest on estimated surface energies, were 0.27 J/m² off (root mean square), but the 24 of a metal on a carbide, nitride or boride, mostly measured as liquid drops and then raised by 28% (the median by which the solid metals' calculated surface energies exceed their liquids' measured surface tensions), were 1.3 J/m² too high on average, and their differences hardly beat predicting none (1.15 against 1.26 J/m²). The work functions of 41 faces, nearly all of elements, were 0.31 eV off, and 0.11 eV too low on average. Works between other compounds, and the distance, are unchecked. About a fifth of the library was added after this comparison: most of its magnets, ordered alloys and semimetals, every crystal of over 24 atoms, and those with Pr, Nd or a noble gas.", "properties": {"work of separation": {"bar": "missed, with an error in a change of 1.18 J/m², against a bar of 0.45 and 1.44 for predicting no change", "least_change_taken_as_resolved": "1.45 J/m²"}, "contact potential": {"bar": "missed, with an error in a change of 0.41 eV, against a bar of 0.30 and 0.82 for predicting no change", "least_change_taken_as_resolved": "0.45 eV"}}}, "known_limit": "Where our DFT code holds a lanthanide's 4f shell in the core, it uses pslibrary's PAW files with an added f projector. That projector was set by agreement with VASP, so a repeat in VASP isn't wholly independent. Where a line on other endings gives only their values, their warnings weren't printed. Such an ending may have a field, charge in its bands, next to no gap or rearranged atoms, as about half of those in a test of junctions did.", "warnings": ["The 4f electrons of Tm are held in the core, as for a trivalent atom.", "Nothing tests whether the two crystals would react, or whether this interface could be grown. Other faces, endings or oxygen contents can give very different values."], "substrate": {"formula": "Zr", "space_group": "P6_3/mmc", "lattice_lengths_A": [3.236, 3.236, 5.14], "face": "(0001)", "cells_in_the_ending": 1, "outer_planes_before_relaxing": "Zr, Zr at 2.6 Å", "bare_work_function_eV": 4.39}, "film": {"formula": "TmAu", "space_group": "Pm-3m", "lattice_lengths_A": [3.51, 3.51, 3.51], "face": "(111)", "cells_in_the_ending": 1, "outer_planes_before_relaxing": "Au, Tm at 1.0 Å, Au at 2.0 Å", "bare_work_function_eV": 3.73}, "fit": "3 cells of TmAu(111) on 7 of Zr(0001), with [11-2] along [5-4-10], in 63.5 Å² and 71 atoms; the film is strained by −0.4% and −0.4% in the plane and +0.5% along its normal", "values": {"work_of_separation_J_per_m2": 2.78, "shortest_distance_across_A": 2.77, "contact_potential_eV": -0.65}, "standard_errors": {}, "definitions": {"work_of_separation_J_per_m2": "The energy to part the interface into two relaxed slabs, with the film still strained.", "shortest_distance_across_A": "The shortest distance between an atom of the substrate and one of the film.", "contact_potential_eV": "The film's work function less the substrate's, on the bare faces that join."}, "search": ["the learned potential PET-MAD, with D3's dispersion, relaxed 32 placings of 2 pairs of endings, and has a work of separation of 2.97 J/m² for this one", "Zr ends, before relaxing and in one cell of its face, in Zr, Zr at 2.6 Å", "TmAu ends, before relaxing and in one cell of its face, in Au, Tm at 1.0 Å, Au at 2.0 Å", "the potential has no spin, and was given Y in place of Tm"], "other_endings": ["in the same DFT with TmAu ending in Tm, Au at 1.0 Å, Tm at 2.0 Å, which ranks 0.29 J/m² behind: contact potential −1.68 eV and work of separation 2.48 J/m²"], "bonding": "shortest distance across 2.77 Å (Au–Zr, the film's atom first); contacts within 1.17 times their covalent radii and 0.7 Å of both atoms' shortest: Au–Zr 17.3 per nm² at 2.77–3.44 Å, Tm–Zr 4.7 per nm² at 3.28–3.30 Å", "structure": {"cell_A": [[-1.618, 8.408, 0.0], [-6.473, -5.605, 0.0], [0.0, 0.0, 38.4]], "symbols": "Zr Zr Zr Zr Zr Zr Zr Zr Zr Zr Zr Zr Zr Zr Zr Zr Zr Zr Zr Zr Zr Zr Zr Zr Zr Zr Zr Zr Zr Zr Zr Zr Zr Zr Zr Tm Au Tm Au Tm Au Tm Au Tm Au Tm Au Tm Au Tm Au Tm Au Tm Au Tm Au Tm Au Tm Au Tm Au Tm Au Tm Au Tm Au Tm Au", "substrate_atoms": 35, "positions_from_the_learned_potential_A": [[-3.25, -1.87, 7.34], [-4.85, -0.94, 9.77], [-3.24, -1.87, 12.37], [-4.8, -0.93, 14.89], [-3.23, -1.97, 17.4], [-4.87, 0.93, 7.34], [-6.47, 1.87, 9.77], [-4.85, 0.93, 12.37], [-6.52, 1.81, 15.05], [-4.81, 0.85, 17.43], [-1.63, 0.93, 7.34], [-3.24, 1.87, 9.77], [-1.62, 0.93, 12.37], [-3.23, 1.86, 14.94], [-1.57, 1.0, 17.42], [-3.25, 3.74, 7.34], [-4.85, 4.67, 9.77], [-3.24, 3.74, 12.37], [-4.88, 4.62, 14.88], [-3.33, 3.73, 17.41], [-6.48, 3.74, 7.34], [-6.47, -3.74, 9.77], [-6.47, 3.74, 12.37], [-6.49, -3.7, 14.88], [-6.56, 3.78, 17.41], [-6.48, -1.87, 7.34], [-1.62, 4.67, 9.77], [-6.47, -1.87, 12.37], [-1.64, 4.73, 15.03], [-6.4, -1.82, 17.4], [-1.63, 6.54, 7.34], [-1.62, -0.94, 9.77], [-1.62, 6.54, 12.37], [-1.54, -0.95, 15.04], [-1.62, 6.53, 18.1], [-3.27, 1.84, 31.06], [-0.57, 0.91, 30.01], [-2.72, -0.96, 28.99], [-3.26, 1.84, 28.1], [-0.56, 0.91, 26.88], [-2.72, -0.96, 25.76], [-3.25, 1.85, 24.76], [-0.46, 0.98, 23.74], [-2.58, -0.81, 22.62], [-3.25, 1.85, 21.17], [-6.7, -4.43, 20.42], [-2.46, -0.6, 19.66], [-4.88, -2.83, 31.06], [-3.8, 4.65, 30.01], [-5.96, 2.78, 28.99], [-4.88, -2.83, 28.1], [-3.8, 4.64, 26.88], [-5.95, 2.78, 25.76], [-4.88, -2.83, 24.9], [-3.91, 4.7, 23.74], [-5.89, 2.57, 22.62], [-4.87, -2.83, 22.1], [-4.19, 4.81, 20.4], [-5.78, 2.39, 19.67], [-1.65, 6.52, 31.06], [-5.42, -0.02, 30.01], [-1.1, 3.71, 28.99], [-1.64, 6.51, 28.1], [-5.41, -0.03, 26.88], [-1.1, 3.71, 25.76], [-1.64, 6.52, 24.77], [-5.4, -0.15, 23.75], [-1.3, 3.77, 22.62], [-1.64, 6.51, 21.13], [-5.35, -0.45, 20.4], [-1.52, 3.76, 19.66]], "relaxed_positions_A": [[-3.25, -1.87, 7.34], [-4.85, -0.94, 9.77], [-3.24, -1.87, 12.37], [-4.8, -0.96, 14.9], [-3.21, -1.99, 17.42], [-4.87, 0.93, 7.34], [-6.47, 1.87, 9.77], [-4.85, 0.93, 12.37], [-6.52, 1.82, 15.05], [-4.85, 0.83, 17.39], [-1.63, 0.93, 7.34], [-3.24, 1.87, 9.77], [-1.62, 0.93, 12.37], [-3.22, 1.85, 14.96], [-1.56, 0.97, 17.43], [-3.25, 3.74, 7.34], [-4.85, 4.67, 9.77], [-3.24, 3.74, 12.37], [-4.88, 4.62, 14.89], [-3.34, 3.73, 17.41], [-6.48, 3.74, 7.34], [-6.47, -3.74, 9.77], [-6.47, 3.74, 12.37], [-6.52, -3.69, 14.91], [-6.57, 3.76, 17.39], [-6.48, -1.87, 7.34], [-1.62, 4.67, 9.77], [-6.47, -1.87, 12.37], [-1.62, 4.77, 15.08], [-6.4, -1.8, 17.42], [-1.63, 6.54, 7.34], [-1.62, -0.94, 9.77], [-1.62, 6.54, 12.37], [-1.53, -0.96, 15.09], [-1.61, 6.53, 18.14], [-3.25, 1.85, 30.8], [-0.55, 0.92, 29.75], [-2.71, -0.95, 28.73], [-3.25, 1.85, 27.84], [-0.55, 0.91, 26.62], [-2.7, -0.95, 25.5], [-3.25, 1.85, 24.58], [-0.49, 0.96, 23.65], [-2.6, -0.87, 22.57], [-3.24, 1.86, 21.36], [-6.73, -4.56, 20.43], [-2.6, -0.55, 19.7], [-4.87, -2.82, 30.8], [-3.79, 4.66, 29.75], [-5.94, 2.78, 28.73], [-4.86, -2.82, 27.84], [-3.78, 4.65, 26.62], [-5.94, 2.78, 25.5], [-4.85, -2.82, 24.71], [-3.85, 4.66, 23.64], [-5.95, 2.64, 22.56], [-4.85, -2.81, 21.89], [-4.03, 4.83, 20.45], [-5.63, 2.51, 19.67], [-1.63, 6.52, 30.8], [-5.41, -0.02, 29.75], [-1.09, 3.72, 28.73], [-1.63, 6.52, 27.84], [-5.4, -0.02, 26.62], [-1.09, 3.72, 25.5], [-1.64, 6.52, 24.65], [-5.37, -0.09, 23.66], [-1.2, 3.78, 22.56], [-1.62, 6.52, 21.14], [-5.44, -0.31, 20.43], [-1.5, 3.6, 19.7]], "largest_force_eV_per_A": 0.054}, "run_times": ["structure search with the learned potential PET-MAD and D3 (71 atoms): 124 s on 16 vCPUs (AMD EPYC).", "r²SCAN+rVV10 relaxation of a slab in our DFT code, 5 runs (35 to 71 atoms): 28 to 667 s each on 16 vCPUs (AMD EPYC, Intel Xeon).", "r²SCAN+rVV10 single point of a slab in our DFT code, 5 runs (35 to 71 atoms): 27 to 128 s each on 16 vCPUs (AMD EPYC, Intel Xeon)."]}